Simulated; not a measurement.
{"formula": "Ag6GeO4(SO4)", "space_group": "I4_1/amd", "property": "surface energy and work function", "of": {"face": "(0 0 1)", "termination": "half a plane of Ag, with 2 O at 1.30 Å beneath it as cut"}, "method": {"name": "r²SCAN on a slab", "program": "dft", "known_error": "In our r²SCAN tests, work functions were 0.2 eV too low on average and up to 0.7 (37 faces of 16 crystals), and five elements' mean surface energies within 21% of measurement; compounds' are untested."}, "notes": ["The surface stress is rough: in our test on one face of a metal, it went from 0.8 to 1.9 N/m with the mesh and the thickness.", "The cut leaves half of one plane on each side, and a face that ends in a whole plane can have very different values.", "The cut breaks 16.4 Ag–O (2.17 to 2.54 Å) and 8.2 Ag–Ag (3.01 Å) bonds per nm², for the two new faces together.", "The slab is bare and stoichiometric. A learned potential (PET-OMat) chose its cut and starting positions, from which r²SCAN relaxed it. A reconstruction may have been missed, and no other thickness was tried.", "The remaining notes are on the crystal's structure and ground state.", "r²SCAN puts Cu's and Ag's filled d levels too high, so such a compound's gap is typically 0.8 to 1.5 eV too narrow, and can close."], "caution": "Some of these results are doubtful; see the notes after them.", "values": {"surface_energy_J_per_m2": 0.98, "work_function_eV": null, "tensile_surface_stress_averaged_over_directions_N_per_m": -0.8, "outer_atoms_move_out_from_slab_middle_A": {"Ag": -0.28}}, "structure": {"origin_choice": 2, "cell": {"a": 6.981, "c": 18.301}, "sites": [["Ag", "8e", 0, 0.25, 0.1077], ["Ag", "16f", 0.2098, 0, 0], ["Ge", "4a", 0, 0.75, 0.125], ["S", "4b", 0, 0.25, 0.375], ["O", "16h", 0, 0.0412, 0.8209], ["O", "16h", 0, 0.0758, 0.4217]], "relaxed_in": "r²SCAN", "starting_structure": "a measured one from the Crystallography Open Database", "slab": {"atoms": 64, "thickness_A": 18.3, "surface_cell": {"a": 6.98, "b": 6.98, "gamma": 90.0}}}, "ground_state": {"method": "r²SCAN", "program": "dft", "energy_above_hull_meV_per_atom": 0, "magnetic_order": "none"}, "notes_on_the_results": {"notes": ["The crystal has next to no gap, but the slab has one of 0.22 eV, and its Fermi level is taken at the middle of that. So its levels are unreliable, and aren't given as values.", "Relaxing moves O atoms by up to 1.1 Å, so the values are of a face that has rearranged, and may no longer end as it was cut.", "Another cut of this face gives 0.87 J/m², as the mean of its two sides."]}, "run_times": {"this_property": ["The learned potential PET-OMat, first guess at the structure, which DFT may not use (32 atoms): 13 s on 4 vCPUs (AMD EPYC).", "The learned potential PET-OMat, screening and relaxations of candidate slabs, 4 runs: from 1.7 min (at most 112 atoms, 1 face) to 15 min (at most 175 atoms, 6 faces) on 16 vCPUs, summing to 26 min.", "r²SCAN relaxation in a fixed cell, 5 runs (cell with vacuum): from 97 s (64 atoms, 36 k-points, 5 steps) to 3.5 min (64 atoms, 36 k-points, 8 steps) on 16 vCPUs (AMD EPYC), summing to 14 min.", "r²SCAN single point, 9 runs: from 33 s (32 atoms, 8×8×8 k-mesh) to 3.2 min (64 atoms, 64 k-points, cell with vacuum) on 16 vCPUs (AMD EPYC), summing to 17 min.", "r²SCAN single point with band energies, 4 runs (cell with vacuum): from 2.5 min (64 atoms, 48 k-points, bands at 17 k-points) to 3.8 min (64 atoms, 64 k-points, bands at 15 k-points) on 16 vCPUs (AMD EPYC), summing to 12 min.", "Together these used 19 vCPU-hours.", "These runs were for 5 cuts of its faces together."]}}